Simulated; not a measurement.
{"formula": "LiVSeS", "space_group": "P6_3mc", "property": "relaxed structure and formation energy", "method": {"name": "r²SCAN", "program": "dft", "known_error": "On compounds other than oxides and halides in our tests, it missed measured formation enthalpies by 0.06 eV per atom and volumes by 1.6% on average. Its competing phases and elements may have used any of our builds. Put on one zero, their energies agreed within 0.13 meV per atom in nine of ten, but about one magnetic run in fifty ended in another state."}, "notes": ["A learned potential took the relaxation's first steps, and DFT finished it. No distortion of lower symmetry was looked for, except any that an order of spins or orbitals brings, so the crystal may be unstable against one.", "The hull is built from a list of measured and predicted phases of these elements, in the same method. Most of those were relaxed by a learned potential and then loosely by DFT, which in a few left the potential's cell as it was.", "In our tests the cohesive energies of 22 transition metals missed by 0.4 eV per atom on average, and a compound carries its elements' errors in proportion.", "The formation energy is relative to bcc Li, bcc V, trigonal Se and orthorhombic S₈.", "Our list of phases has no other structure of this formula, so none was compared.", "Its gap is called direct or indirect in the zone of the magnetic cell, which is 4 times as large as the crystal's primitive cell and folds its bands.", "r²SCAN can choose the wrong magnetic order, or give one to a crystal that really has none."], "caution": "Some of these results are doubtful; see the notes after them.", "structure": {"cell": {"a": 3.407, "c": 13.024}, "sites": [["Li", "2a", 0, 0, 0], ["V", "2a", 0, 0, 0.2337], ["Se", "2b", "1/3", "2/3", 0.3561], ["S", "2b", "1/3", "2/3", 0.1233]], "relaxed_in": "r²SCAN", "before_relaxation": {"source": "a calculated one from the Open Quantum Materials Database", "space_group": "P6_3mc", "cell": {"a": 3.32, "c": 13.044}, "sites": [["Li", "2a", 0, 0, 0], ["V", "2a", 0, 0, 0.2313], ["Se", "2b", "1/3", "2/3", 0.3535], ["S", "2b", "1/3", "2/3", 0.1219]]}}, "values": {"formation_energy_eV_per_atom": -1.216, "energy_above_hull_meV_per_atom": 55, "cohesive_energy_eV_per_atom": 4.15, "band_gap_eV": 0.43, "gap_is_direct": false, "least_direct_gap_eV": 0.47, "density_g_per_cm3": 4.29, "volume_Å3_per_atom": 16.36, "magnetic_order": "antiferromagnetic", "kind_of_order_is_decided_in_this_method": true, "net_moment_μB_per_formula_unit": 0.0, "dimensions_of_bonding": 3, "is_polar": true, "nearest_neighbours_Å": {"V–S": 2.44, "V–Se": 2.53, "Li–S": 2.54}, "neighbours": {"Li": "3 S at 2.54 Å and 3 Se at 2.72 Å [LiS₃Se₃ octahedron, angles 78 to 99°]", "V": "3 S at 2.44 Å and 3 Se at 2.53 Å [VS₃Se₃ trigonal prism]", "Se": "3 V at 2.53 Å and 3 Li at 2.72 Å", "S": "3 V at 2.44 Å and 3 Li at 2.54 Å"}, "shortest_distances_of_other_pairs_Å": {"Li–V": 3.04, "Li–Li": 3.41, "V–V": 3.41}, "lowest_mixture_of_other_formulas": [{"formula": "V3S4", "space_group": "C2/m", "share_of_atoms": 0.292, "formation_energy_eV_per_atom": -1.304, "structure_is_from": "the Materials Project"}, {"formula": "LiV2Se4", "space_group": "C2/m", "share_of_atoms": 0.292, "formation_energy_eV_per_atom": -1.046, "structure_is_by_analogy": true}, {"formula": "Li2Se", "space_group": "Fm-3m", "share_of_atoms": 0.25, "formation_energy_eV_per_atom": -1.429, "structure_is_from": "the Materials Project"}, {"formula": "LiVS2", "space_group": "P-3m1", "share_of_atoms": 0.167, "formation_energy_eV_per_atom": -1.368, "structure_is_from": "the Materials Project"}], "energy_above_that_mixture_meV_per_atom": 55}, "notes_on_the_results": {"notes": ["Through its 3 Se and 3 S, Li shares faces with 2 V, edges with 6 Li, and corners with 12 V. Through its 3 Se and 3 S, V shares faces with 2 Li, edges with 6 V, and corners with 12 Li.", "A non-collinear magnetic order, of which none was calculated, is likely to be lower.", "In its magnetic order, a distortion shifts atoms by up to 0.01 Å, which is averaged out in the structure that is given.", "Without a U, the gap in r²SCAN of a compound with moments on an open d shell can be several times too narrow."]}, "run_times": {"relaxation_and_ground_state": ["The learned potential PET-OMat, first guess at the structure, which DFT may not use (8 atoms): 9 s on 4 vCPUs (AMD EPYC).", "r²SCAN single point, 18 runs: from 6 s (8 atoms, 98 k-points, spin-polarised) to 19 s (16 atoms, 64 k-points, spin-polarised, light settings) on 4 vCPUs, summing to 3.4 min.", "r²SCAN single point, 8 runs (spin-polarised): from 6 s (16 atoms, 200 k-points, light settings) to 31 s (32 atoms, 108 k-points, light settings) on 16 vCPUs, summing to 2.4 min.", "r²SCAN relaxation (8 atoms, 243 k-points, 7 steps): 11 s on 4 vCPUs (AMD EPYC).", "r²SCAN relaxation, 5 runs (spin-polarised): from 12 s (8 atoms, 363 k-points, 7 steps) to 34 s (32 atoms, 48 k-points, 8 steps) on 16 vCPUs, summing to 2.0 min.", "r²SCAN single point with band energies, 3 runs (32 atoms, 108 k-points, spin-polarised): from 64 s (bands at 7 k-points) to 3.2 min (bands at 26 k-points) on 16 vCPUs, summing to 5.7 min.", "Together these used 2.9 vCPU-hours."]}}